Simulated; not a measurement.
{"formula": "Ni8Pd", "space_group": "I4/mmm", "property": "Bader charges", "method": {"name": "r²SCAN, with Bader's analysis of the density", "program": "our DFT code", "known_error": "In our tests on over 100 crystals, our DFT code's and VASP's mean charges of an element differed by 0.01 e in the median, and by about 0.3 e at most, in perchlorates, where our DFT code's match a calculation with all the electrons."}, "notes": ["A Bader charge is not an oxidation state: in a salt it's usually smaller, and in an alloy it also counts how the atoms share the space.", "Our own script averages the atoms' charges, and gives any maximum of the density on a bond between two like atoms of a non-metal or metalloid to those atoms.", "Electrons between the atoms, as in an electride, count as an atom's unless the density has a maximum there.", "The remaining notes are on the crystal's structure and ground state.", "r²SCAN can give a metal moments that are too large, or that the real one lacks, and can choose the wrong order."], "values": {"mean_charges_e": {"Ni": 0.05, "Pd": -0.4}, "mean_basin_volumes_Å3": {"Ni": 10.6, "Pd": 14.5}}, "structure": {"cell": {"a": 7.509, "c": 3.529}, "sites": [["Ni", "8h", 0.3278, 0.3278, 0], ["Ni", "8i", 0.3384, 0, 0], ["Pd", "2a", 0, 0, 0]], "relaxed_in": "r²SCAN", "starting_structure": "a calculated one from the Alexandria database"}, "ground_state": {"method": "r²SCAN", "program": "our DFT code", "energy_above_hull_meV_per_atom": 23, "magnetic_order": "ferromagnetic"}, "run_times": {"this_property": ["Our DFT code, r²SCAN single point with Bader charges (9 atoms, 1,029 k-points, spin-polarised): 82 s on 4 vCPUs (AMD EPYC)."]}}